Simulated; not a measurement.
{"fragment": "MoI2", "formula": "MoI2", "face": "tetragonal MoSi₂(112)", "about": "Part of a network of reactions for the thermal atomic layer deposition of MoSi2 on itself. The slab was cut from the crystal at rev-vdW-DF2's lattice (a = 3.215, c = 7.867 Å), and is 8.3 Å thick, with its lowest 57% of atoms held and Si outermost. In rev-vdW-DF2 it had the lowest surface energy of 19 endings of 9 low-index faces that aren't polar, each in its smallest cell, at chemical potentials midway between those of the film's equilibria with its two neighbouring solids. In rev-vdW-DF2's tests of this slab with Cl, CO and an adatom, a finer k-mesh than the energies' moved an energy of adsorption by up to 0.02 eV (1.8%), a wider cell (where the site was the same) by 0.03 eV (2.3%), and more held layers by 0.09 eV (7.4%), where the percentages are of those energies' mean size. Its outer atoms shift off their symmetric places, in patterns that lie within 0.02 eV a cell of one another. The film is taken to be this form of the crystal, though it may grow in another, or be amorphous.", "method": "Plane-wave PAW DFT. rev-vdW-DF2 made the structures and vibrations, from starts that learned potentials proposed, and r²SCAN+rVV10, optB88-vdW and RPBE are single points on those structures. optB88-vdW is close kin to rev-vdW-DF2, so their agreement shows little, and RPBE has no dispersion, so it binds large fragments too weakly. A star marks what is adsorbed. Each fragment is alone in its cell on a clean face, where a film that grows is crowded and rough. Energies are electronic, with no zero-point energy unless they say so. The slab is Mo24Si60, with its lowest 48 atoms held, in a cell of 1.24 nm² by 25 Å, with a dipole correction. Its k-mesh is 2×2 shifted for structures and 3×3 for energies, which are extrapolated from a Gaussian smearing of 0.2 eV. Each energy had a search for lower electronic states. rev-vdW-DF2's also tested for a magnet, and the other methods have spin only where it found one. Free molecules and solids were relaxed in rev-vdW-DF2 too, in cells and meshes of their own, and each method has one cutoff for them and the slab. Atoms count as bonded within 1.22 times the sum of their covalent radii plus 0.1 Å, and hollows of different stacking aren't told apart. Wavenumbers are with the slab held still, so by the reduced mass the stretch of a bond to one of its atoms is too low, by up to about half where that atom is much the lighter.", "search": "The learned potential PET-MAD relaxed 112 starts, which were made by docking it at random sites. It then tried 64 changes to the lowest. Another learned potential relaxed 144 more starts. DFT relaxed 4 of the proposed structures.", "known_errors": ["Against 9 binding energies of H, O and small molecules on Ru, Rh and Ir, derived from measurements, the mean absolute error was 0.33 eV (29% of the mean size) in rev-vdW-DF2, 0.49 (43%) in r²SCAN+rVV10, 0.33 (29%) in optB88-vdW and 0.29 (25%) in RPBE. In rev-vdW-DF2, all of them were too strong. RPBE's error is mostly that of NH₃ and two alkanes, which it binds too weakly or not at all. In rev-vdW-DF2, 7 differences between them of over 0.2 eV (0.61 on average) were 25% off, and 100% had the right sign. So rev-vdW-DF2 missed our pass mark (0.2 eV and 25%, with differences under 50% off and 85% right in sign). Trends between faces are barely tested. No measured case had a halogen, a precursor or a large ligand, or was on Mo or a compound.", "In all 26 whole reactions that were checked against tabulated enthalpies (of metal halides, carbonyls and RuO₄), all four methods put the way from the gaseous precursor to the film too far uphill, by a mean 1.6 to 1.9 eV a molecule (47% to 57% of the mean size). Their spread doesn't show this error, and how it's shared among the steps is unknown.", "A random 75 early fragments were searched again, about three times as hard and from another seed. In rev-vdW-DF2 that found a state over 0.1 eV lower (3% of a mean formation energy) in 6 of them, by at most 0.8 eV. The larger ones among them had had about 50 to 65 starts on PET-MAD, where later ones have 112."], "first_starts_that_became_something_else_on_PET-MAD": {"MoI* + I*": 4}, "formation_energy_eV": {"reaction": "Mo(solid) + 2 HI(g) → MoI2* + H2(g)", "rev-vdW-DF2": -3.35, "r²SCAN+rVV10": -3.73, "optB88-vdW": -3.41, "RPBE": -2.78, "range": "0.95 eV, 29% of their mean size (0.38 eV without RPBE)", "signs": "agree"}, "in_rev-vdW-DF2": {"bonded": "Mo to 2 Mo and 5 Si; I to 1 Si (×2)", "bonds_to_the_slab_Å": {"Mo1–Si(s)": [2.48, 2.5, 2.51, 2.52, 2.53], "Mo1–Mo(s)": [3.23, 3.25], "I2–Si(s)": [2.67], "I3–Si(s)": [2.67]}, "own_bonds_Å": {"Mo1–I2": 2.88, "Mo1–I3": 2.89}, "bader_charge_e": -0.51, "bader_charges_e": {"Mo1": 0.27, "I2": -0.39, "I3": -0.39}, "work_function_eV": {"clean": 4.58, "with_it": 4.74}, "d_band_centre_of_the_bonded_atoms_when_clean_eV": -0.28, "largest_move_of_a_slab_atom_Å": 0.27, "poses_and_their_eV_above_it_on_the_structures_mesh": [["Mo to 2 Mo and 5 Si; I to 1 Si (×2)", 0.0], ["Mo to 2 Mo and 5 Si; I to 1 Si", 0.17]], "structure_Å": "Mo1 0.00 0.00 0.77; I2 0.95 -1.90 2.72; I3 -1.90 0.94 2.72; Si(s) 0.04 0.06 -1.75; Mo(s) -0.76 2.50 -1.17; Mo(s) 2.49 -0.73 -1.17; Si(s) -1.56 -1.55 -0.47; Si(s) 1.59 1.57 -0.32; Si(s) -2.24 0.86 0.08; Si(s) 0.86 -2.25 0.07"}, "run_times": ["a search for a fragment's poses with the learned potential PET-MAD (87 atoms): 490 s on 16 vCPUs (AMD EPYC).", "relaxations with a learned potential, and not DFT (87 atoms): 21 s on one shared H100.", "rev-vdW-DF2 relaxation of a slab, 5 runs (84 to 87 atoms): 23 to 173 s each on 16 vCPUs (AMD EPYC).", "rev-vdW-DF2 single point on a slab, with a search for lower electronic states, 3 runs (84 to 87 atoms): 16 to 341 s each on 16 vCPUs (AMD EPYC).", "r²SCAN+rVV10 single point on a slab, with a search for lower electronic states, 2 runs (84 to 87 atoms): 92 to 98 s each on 16 vCPUs (AMD EPYC).", "optB88-vdW single point on a slab, with a search for lower electronic states, 2 runs (84 to 87 atoms): 29 to 41 s each on 16 vCPUs (AMD EPYC).", "RPBE single point on a slab, with a search for lower electronic states, 2 runs (84 to 87 atoms): 39 to 41 s each on 16 vCPUs (AMD EPYC).", "rev-vdW-DF2 force constants of an adsorbate by finite differences in the DFT code (87 atoms): 316 s on 16 vCPUs (AMD EPYC)."]}